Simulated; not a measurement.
{"formula": "NbV2Pt8", "space_group": "C2/m", "property": "magnetic ground state among collinear orders", "method": {"name": "r²SCAN", "program": "dft", "known_error": "On metals of V to Ni other than oxides and halides in our tests, it told rightly whether a magnet has a net moment or is an antiferromagnet in 82 of 96, made strong magnets' net moments 14% too large on average, and gave moments to 13 of 22 that have no magnetic order. Its competing phases and elements may have used any of our builds. Put on one zero, their energies agreed within 0.13 meV per atom in nine of ten, but about one magnetic run in fifty ended in another state."}, "notes": ["The moments are spins alone, and a site's is that within a sphere whose radius is about 0.4 of its atom's shortest bond.", "A label such as Pt2 counts that element's sites, in the structure's order.", "The values with spin–orbit coupling rest on a further run, with no atom moved and the spins started along c. All the others leave it out.", "Plain r²SCAN's moments in the antiferromagnetic metals that we tested were about right where the measured ones are large, but 1 to 2 μB too high where those are about 2 μB or less. Plain r²SCAN also gives moments, small or large, to many metals that have no magnetic order."], "caution": "Some of these results are doubtful; see the notes after them.", "structure": {"cell": {"a": 14.127, "b": 3.919, "c": 6.263, "beta": 106.81}, "sites": [["Nb", "2a", 0, 0, 0], ["V", "4i", 0.2794, 0, 0.3572], ["Pt", "4i", 0.1032, 0, 0.4524], ["Pt", "4i", 0.1823, 0, 0.9164], ["Pt", "4i", 0.3593, 0, 0.8077], ["Pt", "4i", 0.4548, 0, 0.2713]], "relaxed_in": "r²SCAN", "starting_structure": "a calculated one from the Alexandria database"}, "values": {"magnetic_order": "antiferromagnetic", "kind_of_order_is_decided_in_this_method": false, "net_moment_μB_per_formula_unit": 0.0, "site_moments_μB": {"V": [1.2, -1.2], "Pt2": [0.04, -0.04]}, "with_spin_orbit": {"sizes_of_spin_moments_μB": {"V": 1.18}}, "without_it_on_the_same_k_points": {"sizes_of_spin_moments_μB": {"V": 1.22}}, "list_of_orders": [{"order": "the ground state's order (spins opposed in none of the V–V pairs at 2.93 Å, all at 4.73 Å and all at 5.97 Å)", "energy_meV_per_magnetic_atom": -3.6}, {"order": "spins opposed in none of the V–V pairs at 2.93 Å, none at 4.73 Å and all at 5.97 Å", "energy_meV_per_magnetic_atom": -1.6}, {"order": "spins opposed in none of the V–V pairs at 2.93 Å, all at 4.73 Å and none at 5.97 Å", "energy_meV_per_magnetic_atom": -1.3}, {"order": "parallel spins", "energy_meV_per_magnetic_atom": 0}, {"order": "spins opposed in all of the V–V pairs at 2.93 Å, all at 4.73 Å and all at 5.97 Å", "energy_meV_per_magnetic_atom": 25}]}, "ground_state": {"method": "r²SCAN", "program": "dft", "energy_above_hull_meV_per_atom": 36}, "notes_on_the_results": {"notes": ["By their coarse meshes of k-points, the list's energies can be several meV off.", "The magnetic order is undecided, since the lowest states are too close to rank with confidence. One of them has a net moment of 2.0 μB per formula unit, and the values are for another. Spins are parallel out to 3.92 Å, and opposed in all of the V–V pairs at 4.73 Å and in all at 5.97 Å.", "This is the lowest state found from 14 collinear starts. The list's distances and energies, per V, are from rougher runs with fewer k-points, on the structure relaxed from parallel spins. With the two compared states relaxed and with the full k-points, this state lies 3.5 meV per V below parallel spins. The list leaves out further states, from +7.0 up."]}}